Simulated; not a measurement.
{"film": "amorphous In–Ga–Mg oxide (In:Ga:Mg = 1:1:1)", "defect": "one added H", "series": "Added H atoms in amorphous In–Ga–Mg oxide (In:Ga:Mg = 1:1:1), from site to site", "method": "Plane-wave PAW DFT in our DFT code, at the one k-point (¼, ¼, ¼) and at the film's own fixed lattice. r²SCAN found the structures, with the middle of a smooth cutoff at 330 eV in the searches and then at 540 eV. HSE06, DD-PBE0 and HISS are single points at those structures, at 510 eV. DD-PBE0 has 1/ε∞ = 0.3 of exact exchange, by the film's calculated ε∞, and HISS is a double range-separated hybrid. An even number of electrons was relaxed without spin, and then tested for a lower magnetic state in r²SCAN, but in the hybrids only at saddles with a narrow gap. \"HSE06, relaxed\" is no single point, but has each structure converged again in HSE06. At each charge DFT relaxed starting structures about the site, and for a full shell that stayed there a learned potential proposed more. The lowest form at the site was taken, which needn't be the lowest in the cell. Where hops were searched, it then settled, step by step, into any lower minimum that it reaches with its electrons kept, either over less than 0.2 eV or, if that minimum is no hop away, by a way no higher than its lowest hop. Values are for the settled form unless they say otherwise. H was searched throughout one sphere, of radius 3.5 Å about an O, so its forms lie at different places. At +1 it's a hydroxyl. At −1 it was searched as H⁻ on metal, and separately as a hydroxyl beside two electrons that metals trap within 4.2 Å of the H, and a level takes the lower of those in each method unless it says otherwise. That second search mostly began by drawing two metals together as the O between them made way, or by making room for a lone pair on any Sn, Sb or Ge. It had no learned potential, hops or settling, so how fast its form arises is unknown, and charge 0 wasn't started from it. A formation energy has the Fermi level at the conduction edge, counts O from ½O₂ and H from ½H₂ at rest, and has Kumagai and Oba's correction for a charge's images. A level (q/q′) is the Fermi level at which those charges tie. Levels are counted from the same method's conduction edge in the perfect cell, with its atoms at rest, so a negative one is in the gap and a positive one in the band. That edge is at Γ, from a 2×2×2 mesh. Electrons that spread over more than a quarter of the atoms are the band's, and give no value. Atoms' shares and charges, lengths and harmonic wavenumbers are r²SCAN's. A free energy adds the ideal gas and three modes for each atom that comes or goes, and no other change in the film's vibrations or edges. To see whether the glass itself had relaxed, each full shell's form was undone, with any missing O put back in the best of up to 25 holes. A form one hop away wasn't, and may include such a gain. It's the end of one of the lowest few hops, and others may end lower. A metal counts as bonded to O and to H within 2.65 and 2.45 Å for In, 2.35 and 2.2 Å for Ga and 2.65 and 2.45 Å for Mg. A bond to O is broken or made if it passes that by 0.15 Å on both sides. Coordinates are in Å from the O, the vacant site, the H or the middle of two H.", "film's_making": "The film is modelled by 6 cubic and periodic cells of 154 atoms, with no surface and no hydrogen of their own. They're fully oxidised (In at +3, Ga at +3, Mg at +2), so no cation dopes them, and they have no carriers. A learned potential cooled each from a melt, at 30 K/ps from 1,900 to 700 K, at no pressure. Its cations began mixed at random, and cells so small can't show whether they would separate. r²SCAN relaxed the cells to zero pressure, though a cube keeps a shear stress, mostly of 1 to 2 GPa, and aged them: it put a vacancy (neutral, and +2) or a proton at each O, or a hydride beside each metal atom, relaxed, undid that and relaxed again, and kept forms that were over 0.04 eV lower with no O–O or metal–metal bond. A wider search can still find lower ones. A sputtered or ALD film isn't made so, and its structure may differ.", "known_errors": "A random sample of defects was repeated, across some tens of amorphous oxides of In or Sn with various other cations. At the same structures, 34 r²SCAN levels differed in VASP by 0.03 eV, and 70 formation energies by 0.05 (root mean squares; 2 and 4% of the gap). From each method's conduction edge, 136 levels lay on average 0.53 eV higher in r²SCAN than in the RPA with G₀W₀'s edge, and 0.38 higher in HSE06 (20 and 14% of G₀W₀'s gap). DD-PBE0's and HISS's differed from the RPA's by 2 and 4% of it (root mean squares), though their gaps are 19 and 23% wider. None of those was a one-electron level, or that of a hydroxyl's own search. At 16 sites in ten oxides with other cations than In, Ga and Zn, about 50% more starts were added to r²SCAN's search for a hydroxyl at −1. Fourteen kept their energy within 0.05 eV. One came out 0.09 eV higher, and one 0.74 lower, which lowers its level by about a third of r²SCAN's gap. The following tests are of the same methods in amorphous In–Ga–Zn oxides. At 34 sites r²SCAN's search was repeated with twice the effort and another seed. Of their 60 forms, 49 kept their energy within 0.05 eV. Seven came out lower, by up to 0.4 eV (about 30% of r²SCAN's gap), and four higher, by up to 0.75. Forms in five compositions were relaxed again in cells eight times as large, in r²SCAN at the lower cutoff and with no new search. Some bare vacancies then gave their electrons to the band, and fell by 0.4 to 1.5 eV (30% of r²SCAN's gap or more), so the small cell can hold forms that a film wouldn't. They were all three neutral ones whose filled level lay within 0.3 eV of the conduction edge, three of 13 from there to 0.7, and seven of nine at +1 within 0.6, but none of 13 deeper forms. With electrons kept at the defect, 39 levels moved by 0.05 eV (root mean square; 4% of that gap), and 81 formation energies by 0.06, but 20 others, in which more than five atoms move over 0.5 Å, by 0.18 (15%). Those tests were made before the hydroxyl was searched at −1. With about twice the starts its energy stayed within 0.05 eV at 17 of 24 sites, fell at six, by up to 0.3 eV (about 25% of r²SCAN's gap), and rose at one, by 0.4. A site then also starts from the whole cell's other minima, which lowered about one in eight, by a median of 0.3 eV and up to 1.2. Others may be missed by as much. In cells eight times as large, 20 forms with two electrons trapped beside one H were relaxed again too. Five of the nine whose filled level lay over r²SCAN's conduction edge or within 0.3 eV of it gave them to the band, but none of 11 deeper ones. With their electrons kept, their levels moved by 0.05 eV (root mean square; 3% of r²SCAN's gap). With the hydroxyl, 13 r²SCAN levels differed in VASP by 0.02 eV (2% of the gap), and 11 lay on average 0.57 eV over the RPA's, HSE06's 0.36 over, DD-PBE0's 0.04 under and HISS's 0.06 over (19, 12, 1 and 2% of G₀W₀'s gap). The correction for images puts its whole charge at the H, which by a model of two point charges lowers its level by about 0.02 eV.", "lab_check": "Nothing that this method gives for defects in this film has been checked against measurements. Against six measured amorphous oxides with Sn or Mg, HSE06's gaps were on average 31% too narrow, and HISS's and DD-PBE0's 12 and 15% off (root mean squares). What follows is of the same method in oxides of In, Ga and Zn alone. We found no measured thermodynamic level or formation energy of this defect in an amorphous film, so those and their trends with composition are unchecked. r²SCAN and HSE06 make H a shallow donor in crystalline ZnO, In₂O₃ and β-Ga₂O₃, as H or muonium is observed to be, while DD-PBE0 and HISS put its (+1/−1) level 0.3 eV under β-Ga₂O₃'s conduction edge. In dense amorphous InGaZnO₄ each method makes the lowest H⁺ stabler than the lowest H⁻ up to the conduction edge, in all eight cells, and in HSE06 no neutral atom was stable at any of 58 sites, as measured carriers and muons imply. A hydroxyl beside two trapped electrons, which was searched after that check, is stabler than the cell's lowest H⁺ at the edge in one of them in DD-PBE0 and HISS, and in none in r²SCAN or HSE06. With no bar set, H⁻'s filled level there (at the 50 or so sites where it stood out from the valence band) was on average 27% shallower in HSE06 than a measured state that grows with H but may be OH's, and 3 to 6% deeper in HISS and DD-PBE0. Five of hydrogen's harmonic wavenumbers in crystalline ZnO and In₂O₃ were 5.3% from measured ones in r²SCAN (root mean square, with the stretches' anharmonicity taken out), which just misses our bar of 5%. HSE06's gap of amorphous InGaZnO₄ is 21% under measured ones, and DD-PBE0's and HISS's are 8 to 9% over.", "cell": {"atoms": "In22 Ga22 Mg22 O88", "side_Å": 12.33, "film's_density_g/cm³": 5.2}, "site": "cell 2, site 124, an O that was chosen at random, apart from its cell's others", "cell's_gap_eV": {"r²SCAN": 2.02, "HSE06": 3.05, "DD-PBE0": 4.24, "HISS": 4.02, "HSE06, relaxed": 3.1}, "calculated_static_permittivity_in_the_correction": 12.0, "charges": [{"charge": "+1", "starting_structures": "53, of which 11 went to another place or bonding", "hydrogen_is": "a hydroxyl", "hydrogen": [{"nearest_O_Å": 0.994, "next_O_Å": 1.72, "between_those_O_Å": 2.67, "nearest_O's_metals": "Mg at 1.99 Å (5 O), In at 2.17 Å (5 O), In at 2.19 Å (6 O)", "Bader_charge_e": 0.62}], "from_the_chosen_site_Å": 3.05, "film's_change": {"furthest_move": "Mg by 2.24 Å", "move_over_0.5_Å": "2 Mg, 1 Ga, 1 In and 1 O", "bonds_broken": "1 In–O, 2 Ga–O and 4 Mg–O", "bonds_made": "1 In–O, 1 Ga–O and 4 Mg–O"}, "atoms_within_3.5_Å_xyz": "H 0.00 0.00 0.00; O 0.67 0.72 0.12; O -0.98 -1.37 0.32; Ga 0.56 -2.32 0.63; Mg -0.24 2.45 -0.24; In 0.79 0.93 2.27; O 1.49 -1.21 1.92; Ga -2.01 -1.39 -1.25; In 2.22 1.00 -1.40; O -2.15 1.86 0.00; O 1.47 -0.79 -2.52; O -1.66 -0.17 -2.58; O 0.53 2.08 -2.36; O -0.25 2.75 1.80; O 1.58 -3.03 -0.60", "H's_wavenumbers_cm⁻¹": [3143, 1026, 983], "formation_energy_eV": {"r²SCAN": 0.0, "HSE06": 0.24, "DD-PBE0": 0.74, "HISS": 0.62, "HSE06, relaxed": 0.24}, "of_which_the_images'_correction_in_r²SCAN_eV": 0.08, "a_lower_form_one_hop_away": {"hop": "the proton moves to another O", "barrier_in_r²SCAN_eV": 0.73, "formation_energy_eV": {"r²SCAN": -0.4, "HSE06": -0.33, "DD-PBE0": 0.14, "HISS": -0.01, "HSE06, relaxed": -0.3}}, "to_add_for_a_free_energy_eV": {"for its H, against 0.05 bar of H₂": {"100 °C": 0.44}}}, {"charge": "0", "searched_without": "any start from the hydroxyl beside trapped electrons, which with one electron may be a form too, and the lowest", "starting_structures": "2, of which 1 gave electrons to the conduction band", "hydrogen_is": "a hydroxyl", "hydrogen": [{"nearest_O_Å": 0.973, "next_O_Å": 2.32, "between_those_O_Å": 2.89, "nearest_O's_metals": "Mg at 2.15 Å (5 O), In at 2.26 Å (6 O), In at 2.57 Å (6 O)", "Bader_charge_e": 0.48}], "trapped_electrons": {"of_the_highest_filled_level": "In with 4 O has 18% (and gains 0.39 e), In with 5 O has 7% (and gains 0.18 e)", "closest_of_those_metals": "In–In at 3.15 Å, against 3.11 in the perfect film"}, "from_the_chosen_site_Å": 3.47, "film's_change": {"furthest_move": "O by 1.62 Å", "move_over_0.5_Å": "2 O", "bonds_broken": "2 In–O", "bonds_made": "1 In–O and 1 Mg–O"}, "trapped_electrons'_Kohn–Sham_level_eV": {"r²SCAN": -0.59, "HSE06": -1.08, "DD-PBE0": -2.09, "HISS": -1.58, "HSE06, relaxed": -1.19}, "formation_energy_eV": {"r²SCAN": 0.95, "HSE06": 0.98, "DD-PBE0": 1.01, "HISS": 1.13, "HSE06, relaxed": 0.97}}, {"charge": "−1", "searched_as": "H⁻ on metal", "starting_structures": "45, of which 11 went to another place or bonding and 3 gave electrons to the conduction band", "hydrogen_is": "H on metal", "hydrogen": [{"nearest_O_Å": 2.438, "its_metals": "In at 1.86 Å (4 O), In at 2.17 Å (6 O), In at 2.18 Å (5 O)", "Bader_charge_e": -0.45}], "from_the_chosen_site_Å": 3.12, "film's_change": {"furthest_move": "O by 2.02 Å", "move_over_0.5_Å": "2 O and 1 Mg", "bonds_broken": "2 In–O and 1 Mg–O", "bonds_made": "2 In–O and 2 Mg–O"}, "atoms_within_3.5_Å_xyz": "H 0.00 0.00 0.00; In -0.35 0.60 -1.72; In -0.43 1.30 1.67; In 1.28 -1.72 -0.36; O -2.16 -0.21 1.11; O 1.36 -0.56 -2.18; O 1.10 2.50 0.28; O 0.05 -2.57 1.12; O 2.84 -0.15 0.18; O -2.32 1.24 -1.37; O 1.12 0.17 2.76; Ga 2.88 1.74 0.15; Mg 0.53 -1.73 2.88; Mg -3.40 -0.46 -0.58", "H's_wavenumbers_cm⁻¹": [1349, 907, 622], "highest_filled_Kohn–Sham_level_with_over_8%_on_H,_where_near_or_over_the_valence_edge_eV": {"HSE06": -2.66, "DD-PBE0": -3.81, "HISS": -3.51, "HSE06, relaxed": -2.7}, "formation_energy_eV": {"r²SCAN": 0.89, "HSE06": 0.82, "DD-PBE0": 0.33, "HISS": 0.5, "HSE06, relaxed": 0.78}, "of_which_the_images'_correction_in_r²SCAN_eV": 0.1, "a_lower_form_one_hop_away": {"hop": "from H on metal to a hydroxyl", "barrier_in_r²SCAN_eV": 0.63, "formation_energy_eV": {"r²SCAN": 0.65, "HSE06": 0.43, "DD-PBE0": -0.03, "HISS": 0.21, "HSE06, relaxed": 0.39}}, "to_add_for_a_free_energy_eV": {"for its H, against 0.05 bar of H₂": {"100 °C": 0.29}}}, {"charge": "−1", "searched_as": "a hydroxyl beside two trapped electrons", "starting_structures": "94, of which 31 gave electrons to the conduction band, 22 went to another place or bonding and 8 trapped their charge elsewhere in the film", "hydrogen_is": "a hydroxyl", "hydrogen": [{"nearest_O_Å": 0.979, "next_O_Å": 2.69, "between_those_O_Å": 2.87, "nearest_O's_metals": "Mg at 2.06 Å (5 O), In at 2.17 Å (6 O), In at 2.31 Å (5 O)", "Bader_charge_e": 0.48}], "trapped_electrons": {"of_the_highest_filled_level": "In with 4 O has 16% (and gains 0.63 e), In with 5 O has 10% (and gains 0.39 e)", "closest_of_those_metals": "In–In at 3.18 Å, against 3.48 in the perfect film"}, "from_the_chosen_site_Å": 3.47, "film's_change": {"furthest_move": "O by 2.16 Å", "move_over_0.5_Å": "2 O and 1 Mg", "bonds_broken": "3 In–O and 1 Mg–O", "bonds_made": "2 In–O and 2 Mg–O"}, "atoms_within_3.5_Å_xyz": "H 0.00 0.00 0.00; O -0.90 -0.18 0.33; In 1.26 1.74 0.90; Mg -2.11 -0.33 -1.33; In 1.04 0.86 -2.15; In -0.83 -2.29 0.84; O -1.01 1.50 -1.99; O 1.46 -2.31 0.47; In -2.00 1.67 1.16; O -0.35 1.41 2.59; O -0.50 3.05 0.51; O -0.04 -1.64 2.74; O -1.93 -2.35 -1.00; In 2.70 -1.43 -1.01; Mg 1.95 -1.43 2.21; O 2.62 0.47 2.15; O -3.38 0.64 -0.11", "H's_wavenumbers_cm⁻¹": [3344, 905, 720], "trapped_electrons'_Kohn–Sham_level_eV": {"r²SCAN": -0.66, "HSE06": -1.18, "DD-PBE0": -2.18, "HISS": -1.66, "HSE06, relaxed": -1.27}, "formation_energy_eV": {"r²SCAN": 0.65, "HSE06": 0.43, "DD-PBE0": -0.03, "HISS": 0.21, "HSE06, relaxed": 0.39}, "of_which_the_images'_correction_in_r²SCAN_eV": 0.1, "to_add_for_a_free_energy_eV": {"for its H, against 0.05 bar of H₂": {"100 °C": 0.42}}, "relaxed_at_+1,_in_r²SCAN_at_the_lower_cutoff": {"over_the_form_given_at_+1_eV": 0.03, "film's_furthest_atom_from_its_first_place_Å": 0.37}}], "level_(+1/−1)_from_the_conduction_edge_eV": {"r²SCAN": 0.32, "HSE06": 0.1, "DD-PBE0": -0.39, "HISS": -0.2, "HSE06, relaxed": 0.07}, "that_level_with_each_form_at_−1_eV": {"searched as H⁻ on metal": {"r²SCAN": 0.45, "HSE06": 0.29, "DD-PBE0": -0.2, "HISS": -0.06, "HSE06, relaxed": 0.27}, "searched as a hydroxyl beside two trapped electrons": {"r²SCAN": 0.32, "HSE06": 0.1, "DD-PBE0": -0.39, "HISS": -0.2, "HSE06, relaxed": 0.07}}, "that_level_with_the_lower_forms_one_hop_away_eV": {"r²SCAN": 0.52, "HSE06": 0.38, "DD-PBE0": -0.08, "HISS": 0.11, "HSE06, relaxed": 0.34}, "stable_charge_at_the_conduction_edge,_before_any_hop": {"r²SCAN": "+1", "HSE06": "+1", "DD-PBE0": "−1", "HISS": "−1", "HSE06, relaxed": "+1"}, "those_methods_agree_on_it": false, "repeats": [{"method": "Exact exchange with RPA correlation in our DFT code, on r²SCAN's orbitals, with a screening cutoff of 200 eV and at the same k-point and structures. The program warns of so coarse a mesh, but in one InGaZnO₄ cell a 2×2×2 one moved a level and two barriers by under 0.01 eV (about 1% of a barrier). The gap and the edge are G₀W₀'s, on r²SCAN, with a 2×2×2 mesh and a screening cutoff of 100 eV, and the images' correction is r²SCAN's.", "cell's_gap_eV": 3.64, "level_(+1/−1)_with_the_first_form_at_−1,_from_the_conduction_edge_eV": -0.26}], "notes": ["At charge +1, the film doesn't go back once the defect is undone, but in r²SCAN stays 0.65 eV over where it began.", "At charge 0, in r²SCAN, the highest filled level lies over the conduction edge or within 0.6 eV of it, so in a larger cell the band may take its electrons.", "In HISS, the other charge is the stable one after that hop."], "note_on_the_runs": "A run of rough relaxations has up to four, with the time of all and the steps of the longest.", "run_times": ["rough r²SCAN relaxations of a search, in our DFT code, 57 runs (154 to 155 atoms): 49 to 1,685 s each on 4 vCPUs (AMD EPYC, Intel Xeon).", "relaxations with a learned potential, and not DFT, 2 runs (155 atoms): 7 to 8 s each on one shared H100.", "r²SCAN relaxation and single point, in our DFT code, 6 runs (154 to 155 atoms): 115 to 525 s each on 8 vCPUs (AMD EPYC, Intel Xeon).", "single points in HSE06, DD-PBE0, HISS, with the search for lower states, in our DFT code, 2 runs (154 to 155 atoms): 39 to 40 s each on one H100.", "HSE06 relaxation and single point, in our DFT code, 2 runs (154 to 155 atoms): 24 to 25 s each on one H100.", "r²SCAN force constants by finite differences, in our DFT code, 3 runs (155 atoms): 131 to 611 s each on 8 vCPUs (AMD EPYC, Intel Xeon).", "single points in HSE06, DD-PBE0, HISS, with the search for lower states, in our DFT code, 3 runs (155 atoms): 582 to 2,739 s each on 16 vCPUs (AMD EPYC, Intel Xeon).", "HSE06 relaxation and single point, in our DFT code, 3 runs (155 atoms): 376 to 1,617 s each on 16 vCPUs (AMD EPYC).", "the molecule H₂ in each method, in our DFT code (2 atoms): 104 s on 8 vCPUs (AMD EPYC).", "single point with r²SCAN, then GW, in our DFT code (154 atoms): 36 s on one H100.", "single point with r²SCAN, then the RPA, in our DFT code, 2 runs (155 atoms): 69 to 70 s each on one H100.", "single points in r²SCAN, HSE06, DD-PBE0, HISS, with the search for lower states, in our DFT code (154 atoms): 100 s on one H100.", "single points in HSE06, with the search for lower states, in our DFT code (154 atoms): 32 s on one H100."]}